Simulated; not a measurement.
{"formula": "Na2UTeO7", "space_group": "Ama2", "property": "orbital make-up of the electronic states", "method": {"name": "r²SCAN, with Löwdin's projections of the states", "program": "our DFT code", "known_error": "In our tests on 61 crystals, our DFT code and VASP agreed within 0.05 eV on a centre and 1 point on a share nine times in ten, but another choice of orbitals often changes a share by 10 to 60% of itself, and typically moves a centre by 0.1 eV, or by 0.3 for an early metal's d and 0.7 for a metal's p."}, "notes": ["Our DFT code projects the states on free atoms' orbitals, made orthogonal by Löwdin's method, and our own script averages over energy, so counts and shares are approximate.", "A shell's centre is the mean energy of the middle 80% of its filled states, over all its element's atoms, and its marks are the means around their 10% and 90% points. Its count includes its share of the bonds, so a formally empty shell has one too.", "What a shell has below the lowest energy that is counted, as in the 2s bands of N, O and F, is left out, so its count can be short.", "Energies are from the valence-band top, and states are counted down to −12 eV, or −17 for Te 5s. A shell may have gaps between its marks, so its centre is a mean and needn't be a level. Weight in a distant band can pull a mark far out, and the centre too.", "In reality the 5f states of U are much changed by spin–orbit coupling and by correlation, which are left out, so their figures are only a rough guide.", "The shares of the highest filled and the lowest empty state are means over any states that are degenerate with them. Those within 0.3 eV can differ, since a flatter band nearby can outweigh that state.", "The rest of the states lies in shells that aren't named, such as most elements' outer s, or in no orbital, as between the atoms. Most metals' empty p shells aren't projected on, so their neighbours' counts and shares take in part of that weight.", "The d shell of U is wide enough to take in part of the neighbours' states, so its weight in the filled states can be too high.", "These states are calculated without spin–orbit coupling, which would split Te 5p.", "The remaining notes are on the crystal's structure and ground state.", "Where empty 5f levels set the gap, that in r²SCAN can be far narrower than a hybrid functional's, and we haven't tested it against measurement.", "With spin–orbit coupling a gap in r²SCAN is usually too narrow, so it needn't be nearer the real one than the gap without."], "values": {"filled_shells": {"U 6d": {"electrons_per_atom": 1.7, "centre_eV": -3.45, "lower_mark_eV": -5.3, "upper_mark_eV": -2.0}, "U 5f": {"electrons_per_atom": 2.5, "centre_eV": -1.91, "lower_mark_eV": -3.2, "upper_mark_eV": -0.6}, "Te 5s": {"electrons_per_atom": 0.7, "centre_eV": -9.38, "lower_mark_eV": -12.9, "upper_mark_eV": -6.2}, "Te 5p": {"electrons_per_atom": 1.2, "centre_eV": -5.38, "lower_mark_eV": -7.9, "upper_mark_eV": -3.3}, "O 2p": {"electrons_per_atom": 4.8, "centre_eV": -2.32, "lower_mark_eV": -5.0, "upper_mark_eV": -0.7}}, "shares_within_0.3_eV_of_the_valence_band_top_percent": {"O 2p": 91, "U 5f": 6, "the rest": 3}, "shares_within_0.3_eV_of_the_conduction_band_bottom_percent": {"U 5f": 94, "O 2p": 4, "Te 5s": 1, "the rest": 1}, "shares_of_the_highest_filled_state_percent": {"O 2p": 85, "U 5f": 11, "the rest": 4}, "shares_of_the_lowest_empty_state_percent": {"U 5f": 97, "O 2p": 1, "Te 5s": 1, "the rest": 1}}, "structure": {"cell": {"a": 7.534, "b": 10.406, "c": 7.531}, "sites": [["Na", "4a", 0, 0, 0], ["Na", "4b", 0.25, 0.2305, 0.2621], ["U", "4b", 0.25, 0.2373, 0.75], ["Te", "4a", 0, 0, 0.5188], ["O", "4b", 0.25, 0.0532, 0.5262], ["O", "4b", 0.25, 0.1474, 0.964], ["O", "4b", 0.25, 0.3279, 0.5401], ["O", "8c", 0.0175, 0.371, 0.1955], ["O", "8c", 0.0457, 0.3786, 0.8363]], "relaxed_in": "r²SCAN", "starting_structure": "a calculated one from the Materials Project"}, "ground_state": {"method": "r²SCAN", "program": "our DFT code", "energy_above_hull_meV_per_atom": 0, "magnetic_order": "none"}, "run_times": {"this_property": ["Our DFT code, r²SCAN single point with density of states (22 atoms, 4×4×4 k-mesh, 648-point k-mesh for the density of states): 73 s on 16 vCPUs (AMD EPYC)."]}}